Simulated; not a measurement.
{"material": "amorphous SiO₂/largely crystalline HfO₂ with an oxide layer of 75% Mo and 25% Ge", "family": "dipole layers between amorphous silica and largely crystalline hafnia", "design": {"dopant": "Ge", "codopant": "Mo", "share": 75}, "added_cations_1e14_per_cm2": {"Ge": 1.81, "Mo": 5.44}, "method": "Learned potentials made this structure. NEP89 quenched the two films, and PET-MAD relaxed them, and then, with every mass set to 25 u, melted the middle of the stack at 5000 K, held it at 3200 K for 4.5 ps, cooled it to 1400 K in 9 ps and then to 100 K, and relaxed it. r²SCAN at 500 eV (PAW, Γ point, dipole correction) then relaxed it for up to 12 steps, towards 0.12 eV/Å. Atoms tagged 0 stayed where the potentials put them, and those tagged 2 moved as one body. The undoped stacks' and crystalline oxides' values were calculated beforehand in the DFT code, with the same PAW files. A threshold shift is the vacuum step of a blank, which is the same stack with a layer of HfO₂, less this stack's.", "check_against_measurements": "This method missed its check: for six elements, differences between mean shifts were 0.32 V off, where 0.25 was allowed and predicting no change gives 0.44. That supports a large change's direction, and not its size. The other quantities are unchecked. No measured shift was compared for Ge. No measured shift was compared for Mo.", "limits": "There is no silicon channel, gate metal or fixed charge, and the layer was put at the interface by hand. The potentials have no explicit long-range electrostatics. PET-MAD's energies favour large dipoles more than r²SCAN's do, so it probably exaggerates differences between layers. The slab's free faces can set its gap. The melt's height is fixed by an assumed volume for each oxide, which the added thickness mostly repeats.", "note": "This is one small glass. Its step scatters from glass to glass by 0.6 to 1.2 V, depending on the layer, so only the mean of many is a prediction. A state's shares are as the DFT code divides it among the atoms, and another division would give other shares.", "zero_of_the_shifts": "The blank only adds HfO₂ to HfO₂, which should shift nothing, yet its vacuum step lies 0.26 ± 0.05 V from that of the stack with no layer, for an unknown cause. So the zero of these shifts is unsure by about that much, and those from the blank were mostly more negative than the measured ones. This layer's mean shift is negative from the blank and positive from the stack with no layer, so the calculation doesn't show which way it moves a threshold.", "threshold_shift_of_all_cells_V": {"mean": -0.179, "standard_error": 0.084, "cells": 123, "mean_from_the_stack_with_no_layer": 0.086}, "r2SCAN": {"vacuum_step_hafnia_less_silica_eV": -3.481, "slab_gap_eV": 0.247, "highest_filled_state_shares": {"O": 0.96, "Si": 0.04, "Hf": 0.0, "Mo": 0.0, "Ge": 0.0}, "lowest_empty_state_shares": {"O": 0.36, "Si": 0.0, "Hf": 0.04, "Mo": 0.6, "Ge": 0.0}, "threshold_shift_V": 2.192, "largest_force_left_eV_per_angstrom": 0.38, "dopants": {"Ge": {"effective_coordination_number": 4.36, "oxygen_bond_angstrom": 1.781, "share_of_its_oxygens_on_Si": 0.11, "share_of_its_oxygens_on_Hf": 0.67}, "Mo": {"effective_coordination_number": 4.38, "oxygen_bond_angstrom": 1.814, "share_of_its_oxygens_on_Si": 0.0, "share_of_its_oxygens_on_Hf": 0.77}}, "Si_O_Si_bridges": 48, "oxygens_on_one_Si": 1, "O_O_bonds": 0}, "structure_from_the_learned_potentials": {"cell_angstrom": [10.5, 10.5, 30.0], "elements": "O O O Si O Si Si Si Si O O O Si O O Si O O Si O Si O O Si O Si O Si O Si O O O O O Si O O Si O Si O O O O O O Si O O O O O O O Si O Si Si Si Si O Si O O O O O Si O O O O Hf O Hf Hf O O O O O O O O O Hf Hf O O O Hf O Hf O O O O Hf O Hf O O O Hf O Hf Hf O O O O Hf Hf Hf O Hf Hf O Hf O O O Hf Hf Hf O O O Hf O Hf O O O O O O O O Hf O O O O Mo O O Ge O O O O Mo O Mo O O Mo O O O O O Mo O O O O Ge O Mo O O", "tags": "101001111001011111000011000010001111110101010010000100011110101101010100221221221222211121211122222122112111212212211112111122121221112121111222111111111111111111111111111111", "positions_angstrom": [[2.54, 5.213, 10.243], [8.64, 5.703, 7.361], [2.206, 9.764, 8.891], [5.654, 4.928, 6.551], [6.681, 10.021, 8.661], [5.948, 0.933, 8.933], [10.379, 3.103, 11.07], [2.393, 6.456, 11.3], [1.494, 4.744, 9.067], [6.353, 4.644, 7.998], [8.553, 8.902, 7.243], [1.123, 2.558, 11.963], [1.719, 0.686, 8.342], [6.696, 9.974, 16.01], [8.267, 6.283, 11.752], [9.156, 0.143, 11.159], [4.586, 0.624, 9.784], [0.26, 0.009, 11.701], [2.967, 1.622, 5.773], [2.766, 3.223, 5.462], [8.082, 9.222, 8.74], [2.188, 3.916, 7.831], [7.92, 7.819, 9.544], [1.408, 1.091, 11.317], [8.873, 7.211, 5.214], [7.969, 4.474, 8.208], [9.904, 9.843, 5.202], [2.728, 4.519, 6.416], [9.482, 1.855, 10.657], [0.227, 0.651, 5.743], [0.451, 7.987, 6.583], [4.494, 1.259, 5.28], [7.131, 3.62, 11.896], [9.082, 10.184, 9.556], [8.249, 4.606, 9.756], [2.796, 8.328, 9.189], [1.524, 1.469, 9.715], [6.279, 7.661, 11.535], [8.563, 2.838, 5.82], [2.86, 0.691, 11.865], [8.208, 5.837, 5.79], [6.777, 1.99, 9.832], [2.876, 1.287, 7.367], [5.358, 1.677, 12.029], [8.455, 3.114, 7.434], [5.592, 3.574, 5.686], [9.624, 4.184, 11.994], [9.53, 8.482, 6.029], [0.432, 0.506, 7.358], [6.58, 5.996, 5.743], [1.726, 0.815, 5.081], [1.867, 7.697, 10.385], [4.114, 5.325, 6.677], [0.811, 6.047, 8.37], [7.326, 1.817, 5.405], [7.858, 7.764, 11.184], [4.714, 9.561, 11.994], [4.393, 0.534, 11.409], [4.784, 8.101, 11.304], [1.43, 6.865, 7.118], [6.862, 2.051, 11.465], [1.761, 5.754, 5.966], [8.236, 4.72, 11.371], [0.346, 3.876, 9.721], [8.563, 4.352, 5.134], [1.372, 6.015, 12.477], [5.712, 1.647, 7.518], [4.32, 8.244, 9.74], [5.797, 2.002, 5.947], [8.686, 9.012, 11.762], [2.737, 7.598, 7.748], [9.898, 2.016, 5.439], [8.208, 3.064, 23.106], [9.682, 10.063, 24.49], [8.33, 8.399, 17.855], [9.683, 3.063, 24.491], [1.844, 8.312, 23.387], [6.686, 1.349, 21.25], [0.477, 4.811, 24.858], [2.957, 6.562, 23.103], [3.214, 10.019, 15.335], [5.678, 6.564, 22.909], [8.536, 1.314, 24.919], [3.285, 4.813, 24.917], [8.206, 6.566, 23.107], [7.8, 0.815, 11.96], [10.235, 1.256, 17.321], [4.208, 1.238, 15.911], [0.477, 8.313, 24.861], [4.878, 5.442, 19.011], [5.677, 10.063, 22.91], [8.125, 1.33, 19.683], [7.736, 3.43, 15.359], [0.531, 6.644, 20.829], [0.431, 3.062, 22.902], [5.726, 1.312, 24.866], [2.96, 3.063, 23.102], [8.537, 8.315, 24.919], [4.431, 3.062, 24.493], [9.486, 1.343, 21.175], [7.095, 1.314, 23.394], [3.284, 1.314, 24.916], [8.697, 0.966, 14.646], [4.573, 8.197, 20.507], [7.096, 4.814, 23.393], [9.652, 8.238, 20.343], [5.604, 6.497, 20.74], [0.36, 10.161, 20.742], [0.428, 10.062, 22.904], [7.33, 6.625, 19.516], [0.429, 6.563, 22.904], [8.538, 4.816, 24.918], [1.654, 3.749, 16.617], [7.093, 8.314, 23.396], [1.846, 4.811, 23.387], [1.74, 5.182, 15.3], [5.486, 3.111, 20.809], [5.575, 9.822, 20.871], [8.129, 1.356, 17.316], [4.428, 10.062, 24.494], [7.001, 8.239, 21.316], [3.206, 4.683, 17.657], [6.764, 4.721, 21.221], [8.197, 4.699, 19.146], [1.845, 1.313, 23.387], [9.682, 6.563, 24.49], [4.203, 0.76, 20.605], [5.726, 4.812, 24.863], [9.436, 2.89, 19.118], [4.429, 6.562, 24.493], [5.681, 3.062, 22.909], [8.474, 5.279, 15.882], [10.372, 2.968, 16.362], [2.157, 6.481, 19.538], [3.284, 8.313, 24.915], [9.64, 5.092, 20.557], [0.477, 1.314, 24.858], [6.882, 3.003, 19.34], [1.58, 4.768, 21.3], [1.546, 1.464, 21.0], [0.243, 3.148, 20.704], [2.956, 10.063, 23.103], [8.205, 10.064, 23.106], [5.725, 8.313, 24.868], [1.244, 7.886, 14.473], [6.95, 8.354, 16.657], [2.781, 2.465, 15.65], [5.835, 1.486, 14.775], [8.022, 8.273, 19.67], [7.439, 7.016, 15.536], [3.703, 2.921, 19.657], [7.158, 9.919, 19.531], [0.414, 10.301, 16.092], [1.714, 9.098, 15.722], [5.193, 2.843, 16.943], [5.112, 4.618, 17.138], [4.065, 0.587, 17.872], [9.746, 5.822, 14.515], [2.962, 1.017, 19.217], [2.012, 10.047, 19.434], [3.798, 6.96, 11.956], [1.387, 3.952, 19.045], [6.884, 4.986, 17.431], [9.341, 5.34, 17.62], [2.953, 4.864, 19.618], [1.634, 1.746, 18.081], [5.509, 7.909, 17.432], [4.893, 5.326, 15.638], [1.979, 8.248, 17.137], [0.892, 6.125, 14.123], [9.844, 0.164, 19.007], [7.478, 1.659, 15.554], [4.128, 4.915, 21.15], [1.42, 8.391, 21.344]]}, "structure_after_r2SCAN": {"cell_angstrom": [10.5, 10.5, 30.0], "elements": "O O O Si O Si Si Si Si O O O Si O O Si O O Si O Si O O Si O Si O Si O Si O O O O O Si O O Si O Si O O O O O O Si O O O O O O O Si O Si Si Si Si O Si O O O O O Si O O O O Hf O Hf Hf O O O O O O O O O Hf Hf O O O Hf O Hf O O O O Hf O Hf O O O Hf O Hf Hf O O O O Hf Hf Hf O Hf Hf O Hf O O O Hf Hf Hf O O O Hf O Hf O O O O O O O O Hf O O O O Mo O O Ge O O O O Mo O Mo O O Mo O O O O O Mo O O O O Ge O Mo O O", "tags": "101001111001011111000011000010001111110101010010000100011110101101010100221221221222211121211122222122112111212212211112111122121221112121111222111111111111111111111111111111", "positions_angstrom": [[2.655, 5.161, 10.127], [8.64, 5.703, 7.361], [2.237, 9.788, 8.926], [5.654, 4.928, 6.551], [6.681, 10.021, 8.661], [5.938, 0.927, 8.931], [10.346, 3.158, 11.092], [2.58, 6.401, 11.15], [1.499, 4.741, 9.041], [6.353, 4.644, 7.998], [8.553, 8.902, 7.243], [1.092, 2.619, 11.98], [1.719, 0.686, 8.342], [7.094, 11.003, 15.645], [8.165, 6.298, 11.806], [9.187, 0.168, 11.159], [4.589, 0.643, 9.832], [0.289, 0.063, 11.698], [2.967, 1.622, 5.773], [2.766, 3.223, 5.462], [8.082, 9.222, 8.74], [2.188, 3.916, 7.831], [7.966, 7.824, 9.568], [1.406, 1.171, 11.307], [8.873, 7.211, 5.214], [7.969, 4.474, 8.208], [9.904, 9.843, 5.202], [2.728, 4.519, 6.416], [9.465, 1.899, 10.681], [0.227, 0.651, 5.743], [0.451, 7.987, 6.583], [4.494, 1.259, 5.28], [7.075, 3.631, 11.845], [9.061, 10.21, 9.567], [8.258, 4.628, 9.76], [2.869, 8.361, 9.143], [1.529, 1.505, 9.707], [6.361, 7.94, 11.571], [8.563, 2.838, 5.82], [2.853, 0.832, 11.919], [8.208, 5.837, 5.79], [6.753, 1.948, 9.884], [2.876, 1.287, 7.367], [5.381, 1.602, 12.168], [8.455, 3.114, 7.434], [5.592, 3.574, 5.686], [9.556, 4.213, 12.034], [9.53, 8.482, 6.029], [0.432, 0.506, 7.358], [6.58, 5.996, 5.743], [1.726, 0.815, 5.081], [2.008, 7.69, 10.358], [4.114, 5.325, 6.677], [0.811, 6.047, 8.37], [7.326, 1.817, 5.405], [7.924, 7.816, 11.203], [4.508, 9.528, 11.985], [4.354, 0.544, 11.437], [4.843, 8.139, 11.226], [1.43, 6.865, 7.118], [6.877, 2.026, 11.501], [1.761, 5.754, 5.966], [8.184, 4.744, 11.361], [0.347, 3.945, 9.775], [8.563, 4.352, 5.134], [1.581, 6.003, 12.362], [5.712, 1.647, 7.518], [4.416, 8.293, 9.657], [5.797, 2.002, 5.947], [8.798, 9.025, 11.782], [2.737, 7.598, 7.748], [9.898, 2.016, 5.439], [8.939, 3.839, 22.565], [10.413, 10.838, 23.95], [8.992, 9.286, 17.284], [10.414, 3.838, 23.95], [2.575, 9.088, 22.847], [7.474, 2.122, 20.753], [1.209, 5.586, 24.318], [3.688, 7.338, 22.562], [4.197, 10.656, 14.685], [6.41, 7.34, 22.368], [9.268, 2.089, 24.378], [4.016, 5.588, 24.376], [8.937, 7.341, 22.566], [7.837, 0.812, 12.017], [10.886, 1.644, 16.542], [5.108, 1.901, 15.18], [1.208, 9.089, 24.32], [5.481, 6.318, 18.453], [6.408, 10.838, 22.369], [8.875, 2.126, 19.163], [8.658, 4.302, 15.009], [1.232, 7.423, 20.276], [1.162, 3.837, 22.362], [6.457, 2.088, 24.325], [3.691, 3.838, 22.562], [9.268, 9.09, 24.379], [5.162, 3.837, 23.952], [10.267, 2.039, 20.642], [7.826, 2.089, 22.854], [4.015, 2.089, 24.375], [9.621, 1.651, 14.579], [5.266, 8.982, 20.101], [7.827, 5.589, 22.852], [10.384, 9.031, 19.769], [6.301, 7.278, 20.199], [1.138, 10.944, 20.181], [1.159, 10.837, 22.363], [8.012, 7.462, 18.976], [1.16, 7.339, 22.363], [9.269, 5.591, 24.378], [2.327, 4.264, 16.253], [7.824, 9.09, 22.855], [2.578, 5.587, 22.847], [2.205, 5.827, 15.122], [6.143, 3.778, 20.263], [6.293, 10.61, 20.34], [8.813, 2.145, 16.966], [5.159, 10.838, 23.953], [7.737, 9.035, 20.789], [3.935, 5.335, 17.121], [7.486, 5.5, 20.653], [8.834, 5.48, 18.746], [2.576, 2.089, 22.846], [10.413, 7.339, 23.95], [5.07, 1.649, 19.993], [6.457, 5.588, 24.322], [10.037, 3.782, 18.789], [5.16, 7.337, 23.952], [6.412, 3.837, 22.368], [8.955, 6.289, 15.499], [11.093, 3.447, 15.951], [2.815, 7.202, 18.943], [4.015, 9.088, 24.374], [10.35, 5.931, 20.087], [1.208, 2.089, 24.318], [7.49, 3.749, 18.81], [2.332, 5.542, 20.748], [2.307, 2.229, 20.474], [0.995, 3.918, 20.169], [3.687, 10.839, 22.563], [8.937, 10.839, 22.566], [6.456, 9.088, 24.327], [2.241, 8.39, 13.853], [7.471, 9.353, 16.263], [3.603, 3.081, 15.248], [6.833, 2.453, 14.19], [8.741, 9.082, 19.135], [7.769, 7.988, 15.142], [4.374, 3.707, 19.097], [7.882, 10.712, 19.016], [1.416, 10.694, 15.569], [2.774, 9.619, 15.071], [6.06, 3.533, 16.34], [5.776, 5.296, 16.587], [4.774, 1.374, 17.229], [10.316, 7.023, 14.355], [3.709, 1.773, 18.587], [2.873, 10.771, 18.943], [4.001, 6.855, 11.8], [2.076, 4.667, 18.488], [7.469, 5.801, 17.027], [9.904, 6.169, 17.172], [3.686, 5.643, 19.072], [2.319, 2.356, 17.537], [6.152, 8.936, 17.223], [5.629, 6.01, 15.077], [3.169, 8.759, 16.443], [1.455, 6.754, 13.887], [10.628, 0.947, 18.43], [8.288, 2.564, 15.2], [4.858, 5.663, 20.605], [2.146, 9.157, 20.808]]}, "run_times": ["melt and quench of 2 cells with the learned potential PET-MAD, 64 runs (174 atoms): 3,781 to 7,024 s each on 4 vCPUs (AMD EPYC, Intel Xeon).", "r²SCAN relaxation, 128 runs (174 atoms): 132 to 1,080 s each on 16 vCPUs (AMD EPYC, Intel Xeon).", "HSE06 single point, 3 runs (174 atoms): 662 to 1,084 s each on 16 vCPUs (AMD EPYC, Intel Xeon)."]}